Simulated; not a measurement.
{"formula": "BaGaSi", "space_group": "P-6m2", "property": "Bader charges", "method": {"name": "r²SCAN, with Bader's analysis of the density", "program": "our DFT code", "known_error": "In our tests on over 100 crystals, our DFT code's and VASP's mean charges of an element differed by 0.01 e in the median, and by about 0.3 e at most, in perchlorates, where our DFT code's match a calculation with all the electrons."}, "notes": ["A Bader charge is not an oxidation state: in a salt it's usually smaller, and in an alloy it also counts how the atoms share the space.", "Our own script averages the atoms' charges, and gives any maximum of the density on a bond between two like atoms of a non-metal or metalloid to those atoms.", "Electrons between the atoms, as in an electride, count as an atom's unless the density has a maximum there."], "structure": {"cell": {"a": 4.234, "c": 5.164}, "sites": [["Ba", "1a", 0, 0, 0], ["Ga", "1d", "1/3", "2/3", 0.5], ["Si", "1f", "2/3", "1/3", 0.5]], "relaxed_in": "r²SCAN", "starting_structure": "a calculated one from the Materials Project"}, "values": {"mean_charges_e": {"Ba": 1.17, "Ga": -0.37, "Si": -0.8}, "mean_basin_volumes_Å3": {"Ba": 28.8, "Ga": 23.9, "Si": 27.6}}, "ground_state": {"method": "r²SCAN", "program": "our DFT code", "energy_above_hull_meV_per_atom": 0, "magnetic_order": "none"}, "run_times": {"this_property": ["Our DFT code, r²SCAN single point with Bader charges (3 atoms, 3,328 k-points): 14 s on 4 vCPUs (AMD EPYC)."]}}